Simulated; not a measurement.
{"formula": "YCrB4", "space_group": "Pbam", "property": "Bader charges", "method": {"name": "r²SCAN, with Bader's analysis of the density", "program": "our DFT code", "known_error": "In our tests on over 100 crystals, our DFT code's and VASP's mean charges of an element differed by 0.01 e in the median, and by about 0.3 e at most, in perchlorates, where our DFT code's match a calculation with all the electrons."}, "notes": ["Sites are numbered by element in the order of the structure's list, and are given only where an element's atoms differ by 0.05 e or more.", "A Bader charge is not an oxidation state: in a salt it's usually smaller, and in an alloy it also counts how the atoms share the space.", "Our own script averages the atoms' charges, and gives any maximum of the density on a bond between two like atoms of a non-metal or metalloid to those atoms.", "Electrons between the atoms, as in an electride, count as an atom's unless the density has a maximum there.", "The remaining notes are on the crystal's structure and ground state.", "r²SCAN can give a metal moments that are too large, or that the real one lacks, and can choose the wrong order."], "values": {"mean_charges_e": {"Y": 1.76, "Cr": 0.89, "B": -0.66}, "charges_of_unlike_sites_e": {"B1": -0.66, "B2": -0.69, "B3": -0.62, "B4": -0.67}, "mean_basin_volumes_Å3": {"Y": 12.5, "Cr": 9.6, "B": 9.2}}, "structure": {"cell": {"a": 5.942, "b": 11.489, "c": 3.458}, "sites": [["Y", "4g", 0.1239, 0.1512, 0], ["Cr", "4g", 0.1262, 0.4173, 0], ["B", "4h", 0.0251, 0.691, 0.5], ["B", "4h", 0.113, 0.5465, 0.5], ["B", "4h", 0.1377, 0.9678, 0.5], ["B", "4h", 0.2179, 0.8155, 0.5]], "relaxed_in": "r²SCAN", "starting_structure": "a measured one from the Crystallography Open Database"}, "ground_state": {"method": "r²SCAN", "program": "our DFT code", "energy_above_hull_meV_per_atom": 0, "magnetic_order": "antiferromagnetic"}, "run_times": {"this_property": ["Our DFT code, r²SCAN single point with Bader charges (24 atoms, 360 k-points, spin-polarised): 54 s on 16 vCPUs (AMD EPYC)."]}}